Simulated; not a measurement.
{"formula": "CsRb2PuBr6", "space_group": "P2_1/c", "property": "Bader charges", "method": {"name": "r²SCAN+U (U = 1 eV on Pu), with Bader's analysis of the density", "program": "our DFT code", "known_error": "In our tests on over 100 crystals, our DFT code's and VASP's mean charges of an element differed by 0.01 e in the median, and by about 0.3 e at most, in perchlorates, where our DFT code's match a calculation with all the electrons."}, "notes": ["A Bader charge is not an oxidation state: in a salt it's usually smaller, and in an alloy it also counts how the atoms share the space.", "Our own script averages the atoms' charges, and gives any maximum of the density on a bond between two like atoms of a non-metal or metalloid to those atoms.", "The values leave out spin–orbit coupling.", "The remaining notes are on the crystal's structure and ground state.", "With spin–orbit coupling a gap in r²SCAN+U is usually too narrow, so it needn't be nearer the real one than the gap without.", "r²SCAN+U can choose the wrong magnetic order, or give one to a crystal that really has none."], "caution": "The crystal's structure or ground state is in some doubt; see the notes after the results.", "values": {"mean_charges_e": {"Cs": 0.86, "Rb": 0.87, "Pu": 1.96, "Br": -0.76}, "mean_basin_volumes_Å3": {"Cs": 40.0, "Rb": 30.5, "Pu": 21.6, "Br": 45.7}}, "structure": {"cell": {"a": 8.191, "b": 8.978, "c": 14.654, "beta": 128.11}, "sites": [["Cs", "2a", 0, 0, 0], ["Rb", "4e", 0.2647, 0.0756, 0.734], ["Pu", "2d", 0.5, 0, 0.5], ["Br", "4e", 0.1268, 0.0843, 0.2762], ["Br", "4e", 0.2595, 0.6649, 0.0476], ["Br", "4e", 0.4439, 0.2367, 0.0957]], "relaxed_in": "r²SCAN+U (U = 1 eV on Pu)", "starting_structure": "a calculated one from the Alexandria database"}, "ground_state": {"method": "r²SCAN+U", "program": "our DFT code", "energy_above_hull_meV_per_atom": 24, "magnetic_order": "ferromagnetic", "kind_of_order_is_decided_in_this_method": false}, "notes_on_the_results": {"notes": ["The basins leave out 6% of the cell, where the density is under 0.001 electrons per bohr³.", "The remaining notes are on the crystal's structure and ground state.", "The ground state's moments on plutonium are the spins alone, without the orbital moments that spin–orbit coupling brings. The real moments on plutonium, and their order, may be quite different, or they may vanish.", "The magnetic order is undecided, since the lowest states are too close to rank with confidence. The spins lie 8.2 Å or more apart and hardly couple, so they would be paramagnetic at all but the lowest temperatures."]}, "run_times": {"this_property": ["Our DFT code, r²SCAN+U single point with Bader charges (20 atoms, 54 k-points, spin-polarised): 1.9 min on 16 vCPUs (Intel Xeon)."]}}